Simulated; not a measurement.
{"formula": "Ba3AgAl", "space_group": "P2_1/m", "property": "magnetic moments under pressure", "method": {"name": "r²SCAN, from cells of slightly less and more volume with the shape and atoms relaxed, at 0 K", "program": "dft", "known_error": "In our tests of r²SCAN on three strongly magnetic metals, the net moment's fall with pressure was within 12% of the measured one in two of them, but three times too small in YFe₂, and in 29 crystals whose d ln m/d ln V was 1 or more, another meta-GGA found no magnetic order in half, and typically differed by a factor of two in the rest."}, "notes": ["The remaining notes are on the crystal's structure and ground state.", "r²SCAN can give a metal moments that are too large, or that the real one lacks, and can choose the wrong order."], "caution": "The crystal's structure or ground state is in some doubt; see the notes after the results.", "values": {"log_moment_slope_with_log_volume": 0.78, "hydrostatic_bulk_modulus_GPa": 16.5}, "structure": {"cell": {"a": 9.669, "b": 4.655, "c": 9.976, "beta": 110.76}, "sites": [["Ba", "2e", 0.1031, 0.25, 0.2332], ["Ba", "2e", 0.3058, 0.25, 0.9293], ["Ba", "2e", 0.6451, 0.25, 0.4131], ["Ag", "2e", 0.6228, 0.25, 0.7944], ["Al", "2e", 0.0434, 0.25, 0.5654]], "relaxed_in": "r²SCAN", "starting_structure": "a calculated one from the Alexandria database"}, "ground_state": {"method": "r²SCAN", "program": "dft", "energy_above_hull_meV_per_atom": 57, "magnetic_order": "ferromagnetic", "kind_of_order_is_decided_in_this_method": false}, "notes_on_the_results": {"notes": ["With 2% less and more volume (steps of 0.02 in ln V), and the shape and atoms relaxed, in the same magnetic order, the pressure changes by +0.34 and −0.32 GPa, which is a bulk modulus of 16.5 GPa. Each 1% of volume changes a by 0.24%, b by 0.20% and c by 0.49%, and the angles too.", "The integral of the spin density's size, which is 0.27 μB per atom, changes by −1.91% when squeezed and by +1.20% when stretched, so d ln m/d ln V is 0.78. The net moment changes by −0.004 and −0.007 μB per formula unit.", "The remaining notes are on the crystal's structure and ground state.", "The magnetic order is undecided, since the lowest states are too close to rank with confidence."]}, "run_times": {"this_property": ["r²SCAN relaxation in a fixed cell, 9 runs (10 atoms, 210 k-points, spin-polarised): from 24 s (1 step) to 2.6 min (3 steps) on 16 vCPUs, summing to 9.5 min."]}}